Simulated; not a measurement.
{"formula": "C10H14N4O4S", "space_group": "Fdd2", "property": "band gap", "method": {"name": "HSE06, without phonons or spin–orbit coupling, but for the values that name the coupling", "program": "dft", "known_error": "In our tests on crystals of molecules or rare-gas atoms, HSE06's gap was 2 to 4.6 eV narrower than our G₀W₀'s and 3.8 narrower than one measured band gap, though 0.3 above one edge of absorption."}, "notes": ["Coordinates of k are in the reciprocal axes of the conventional cell."], "values": {"band_gap_eV": 4.08, "gap_type": "direct", "valence_top_at": "zone-boundary point k = (0, 1, 0)", "conduction_bottom_at": "zone-boundary point k = (0, 1, 0)", "least_direct_gap_eV": 4.08, "band_gap_with_spin_orbit_eV": 4.08}, "structure": {"cell": {"a": 12.583, "b": 16.471, "c": 11.981}, "sites": [["C", "16b", 0.0211, 0.1328, 0], ["C", "16b", 0.0757, 0.2224, 0.8549], ["C", "16b", 0.0792, 0.3482, 0.1387], ["C", "16b", 0.101, 0.0794, 0.9766], ["C", "16b", 0.0917, 0.4179, 0.0775], ["H", "16b", 0.0091, 0.336, 0.8277], ["H", "16b", 0.0374, 0.3766, 0.5649], ["H", "16b", 0.0142, 0.3074, 0.1189], ["H", "16b", 0.0567, 0.2615, 0.4554], ["H", "16b", 0.0402, 0.4322, 0.0079], ["H", "16b", 0.1079, 0.3057, 0.7352], ["H", "16b", 0.1079, 0.0243, 0.0249], ["O", "16b", 0.053, 0.062, 0.3547], ["O", "16b", 0.0812, 0.4595, 0.713], ["N", "16b", 0.0103, 0.2022, 0.9405], ["N", "16b", 0.0585, 0.2913, 0.7994], ["S", "8a", 0, 0, 0.2837]], "relaxed_in": "r²SCAN+rVV10", "starting_structure": "a measured one from the Crystallography Open Database"}, "ground_state": {"method": "r²SCAN+rVV10", "program": "dft", "energy_above_hull_meV_per_atom": 149, "band_gap_eV": 3.27, "magnetic_order": "none"}, "notes_on_the_results": {"notes": ["The conduction bands are as low at a point near k = (0, 0.67, 0), to within 0.01 eV.", "Spin–orbit coupling doesn't change the gap in r²SCAN on this structure, and so is taken not to change HSE06's."]}, "run_times": {"this_property": ["HSE06 single point with band energies (66 atoms, 16 k-points, bands at 2 k-points): 65 s on 32 vCPUs (Intel Xeon).", "r²SCAN single point (66 atoms, 16 k-points): 31 s on 4 vCPUs (Intel Xeon).", "r²SCAN single point (66 atoms, 75 k-points): 28 s on 16 vCPUs (Intel Xeon).", "r²SCAN single point with band energies, 2 runs (66 atoms, 16 k-points): 28 s (bands at 12 k-points) and 42 s (bands at 35 k-points) on 16 vCPUs (Intel Xeon).", "r²SCAN+SOC single point with band energies (66 atoms, 16 k-points, with a search for the band edges over many further k-points): 2.6 min on 16 vCPUs (Intel Xeon).", "Together these used 1.8 vCPU-hours.", "Of these, the runs added for a study of the band edges with spin–orbit coupling (methods run: r²SCAN, r²SCAN+SOC) used 71 vCPU-minutes.", "A calculation may also rest on runs that weren't added for it."]}}